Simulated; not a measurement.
{"formula": "Ca3La3(BO3)5", "space_group": "P6_3mc", "property": "Pockels effect", "method": {"name": "r²SCAN perturbation theory for χ⁽²⁾, the Raman tensors, the Born charges and the vibrations at Γ, in a clamped cell at 0 K and at low optical frequency", "program": "The DFT code, with our own scripts for combining those by Veithen, Gonze and Ghosez's formula", "known_error": "In our tests on ten bulk crystals with gaps over 1.5 eV in r²SCAN, a main entry was typically 16% from the measured one and 0.6 to 1.3 times it, but three or four times off against films of AlN and GaN, and other entries were rougher."}, "notes": ["r is in Voigt's notation, with x along a and z along c. Symmetry gives the entries that aren't listed, and all change sign in the inverted crystal.", "Each largest value is over all polarisations of the light and directions of the field. The field's sense, which isn't given, is the one that makes r positive, and its parts' signs follow that.", "A field E changes the refractive index n by −n³rE/2.", "The remaining notes are on the crystal's structure and ground state.", "The gap in r²SCAN is typically 20 to 30% too narrow, by our tests."], "structure": {"cell": {"a": 10.52, "c": 6.393}, "sites": [["Ca", "6c", 0.473, 0.527, 0], ["La", "6c", 0.1563, 0.8437, 0.3202], ["B", "2a", 0, 0, 0.4852], ["B", "2b", "1/3", "2/3", 0.3355], ["B", "6c", 0.1989, 0.8011, 0.7863], ["O", "6c", 0.0754, 0.9246, 0.9786], ["O", "6c", 0.2265, 0.7735, 0.9839], ["O", "6c", 0.4096, 0.5904, 0.3351], ["O", "12d", 0.0724, 0.3738, 0.685]], "relaxed_in": "r²SCAN", "starting_structure": "a measured one from the Crystallography Open Database"}, "values": {"largest_r_pm_per_V": 0.35, "largest_n3r_pm_per_V": 2.26, "largest_n3r_over_the_permittivity_along_the_field_pm_per_V": 0.17, "of_the_largest_r": {"light_polarised": "at θ = 90° from z, at any φ", "field": "along c", "electrons_part_pm_per_V": 0.13, "ions_part_pm_per_V": 0.22, "clamped_permittivity_along_the_field": 13.5, "vibrations_that_give_most": [{"frequency_cm-1": 154, "part_pm_per_V": -0.32, "kinetic_energy": "62% on O, 20% on La and 15% on B"}, {"frequency_cm-1": 218, "part_pm_per_V": 0.3, "kinetic_energy": "60% on Ca and 29% on O"}, {"frequency_cm-1": 241, "part_pm_per_V": 0.22, "kinetic_energy": "52% on Ca, 34% on O and 10% on B"}]}, "r_pm_per_V": {"r13": 0.35, "r33": -0.31, "r51": -0.21}, "electrons_parts_pm_per_V": {"r13": 0.13, "r33": -0.58, "r51": 0.13}, "ions_parts_pm_per_V": {"r13": 0.22, "r33": 0.27, "r51": -0.34}, "refractive_indices_for_light_polarised": {"across c": 1.856, "along c": 1.834}}, "ground_state": {"method": "r²SCAN", "program": "dft", "energy_above_hull_meV_per_atom": 0, "magnetic_order": "none"}, "notes_on_the_results": {"notes": ["The electrons' response keeps r²SCAN's own gap, which is about 5.0 eV on its k-mesh, though a mesh can miss the band edges. The cell is clamped, as above its acoustic resonances, so the part that a piezoelectric strain adds is left out.", "The product n³r is largest for about the same light and field as r.", "The ratio of n³r to the clamped permittivity along the field is largest for about the same light and field as r."]}, "run_times": {"this_property": ["r²SCAN DFPT Raman tensors and χ⁽²⁾ with their ground state (52 atoms, 12 k-points, further k-points of its own for the field's response): 2.9 min on 16 vCPUs (AMD EPYC).", "r²SCAN DFPT Γ-point phonons, permittivity and Born charges with their ground state (52 atoms, 36 k-points, further k-points of its own for the field's response): 6.3 min on 16 vCPUs (AMD EPYC).", "Together these used 2.5 vCPU-hours."]}}